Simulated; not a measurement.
{"formula": "CaAg3", "space_group": "R-3m", "property": "orbital make-up of the electronic states", "method": {"name": "r²SCAN, with Löwdin's projections of the states", "program": "our DFT code", "known_error": "In our tests on 61 crystals, our DFT code and VASP agreed within 0.05 eV on a centre and 1 point on a share nine times in ten, but another choice of orbitals often changes a share by 10 to 60% of itself, and typically moves a centre by 0.1 eV, or by 0.3 for an early metal's d and 0.7 for a metal's p."}, "notes": ["Our DFT code projects the states on free atoms' orbitals, made orthogonal by Löwdin's method, and our own script averages over energy, so counts and shares are approximate.", "A shell's centre is the mean energy of the middle 80% of its filled states, over all its element's atoms, and its marks are the means around their 10% and 90% points. Its count includes its share of the bonds, so a formally empty shell has one too.", "Energies are from the Fermi level, and states are counted down to −12 eV. A shell may have gaps between its marks, so its centre is a mean and needn't be a level. Weight in a distant band can pull a mark far out, and the centre too.", "Densities of states are of both spins, and are converged to about 5%, except beside narrow peaks and in dips. Those at the Fermi level are averaged over about 0.1 eV, so beside a steep edge they take in its tail.", "The empty d shell of Ca is projected on for the shares, and not for the counts.", "The d shell of Ca is wide enough to take in part of the neighbours' states, so its weight at the Fermi level can be too high."], "caution": "Some of these results are doubtful; see the notes after them.", "values": {"filled_shells": {"Ag 4d": {"electrons_per_atom": 9.9, "centre_eV": -4.97, "lower_mark_eV": -6.1, "upper_mark_eV": -3.8}}, "states_at_the_fermi_level_per_eV_per_atom": 0.33, "mean_states_per_eV_per_atom_in_ranges_from_the_fermi_level": {"−1.5 to 0 eV": 0.3, "−0.3 to 0 eV": 0.34, "0 to 0.3 eV": 0.44, "0 to 1.5 eV": 0.5}, "shares_at_the_fermi_level_percent": {"Ca 3d": 31, "Ag 4d": 8, "the rest": 61}, "states_at_the_fermi_level_per_eV_per_atom_of_its_element": {"Ca 3d": 0.4, "Ag 4d": 0.036}}, "structure": {"cell": {"a": 5.651, "c": 27.709}, "sites": [["Ca", "3a", 0, 0, 0], ["Ca", "6c", 0, 0, 0.1409], ["Ag", "3b", 0, 0, 0.5], ["Ag", "6c", 0, 0, 0.3332], ["Ag", "18h", 0.1654, 0.8346, 0.2496]], "relaxed_in": "r²SCAN", "starting_structure": "a calculated one from the Alexandria database"}, "ground_state": {"method": "r²SCAN", "program": "our DFT code", "energy_above_hull_meV_per_atom": 15, "magnetic_order": "none"}, "notes_on_the_results": {"notes": ["Within 1.5 eV of the Fermi level the density of states, per eV and atom and averaged over about 0.1 eV, is highest (0.59) at +0.75 eV. Within 1.5 eV of the Fermi level it is lowest (0.24) at −1.20 eV.", "The rest of the states lies in shells that aren't named, such as most elements' outer s, or in no orbital, as between the atoms. At the Fermi level it is so large that the named shells are a poor description. Most metals' empty p shells aren't projected on, so their neighbours' counts and shares take in part of that weight.", "The remaining notes are on the crystal's structure and ground state.", "Learned potentials relaxed some other structures of this formula and put them higher, and DFT didn't calculate them, so one may still be lower."]}, "run_times": {"this_property": ["Our DFT code, r²SCAN single point with density of states, 2 runs (12 atoms, 8×8×8 k-mesh, 14×14×14 k-mesh for the density of states): 50 to 88 s each on 16 vCPUs (Intel Xeon).", "Of these, the runs added for the analysis of the shells (methods run: r²SCAN) used 13 vCPU-minutes.", "Of these, the runs added for the analysis of the Fermi level (methods run: r²SCAN) used 23 vCPU-minutes.", "A calculation may also rest on runs that weren't added for it."]}}